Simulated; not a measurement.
{"formula": "Ti5Cu", "space_group": "P-62m", "property": "Bader charges", "method": {"name": "r²SCAN, with Bader's analysis of the density", "program": "our DFT code", "known_error": "In our tests on over 100 crystals, our DFT code's and VASP's mean charges of an element differed by 0.01 e in the median, and by about 0.3 e at most, in perchlorates, where our DFT code's match a calculation with all the electrons."}, "notes": ["Sites are numbered by element in the order of the structure's list, and are given only where an element's atoms differ by 0.05 e or more.", "A Bader charge is not an oxidation state: in a salt it's usually smaller, and in an alloy it also counts how the atoms share the space.", "Our own script averages the atoms' charges, and gives any maximum of the density on a bond between two like atoms of a non-metal or metalloid to those atoms.", "Electrons between the atoms, as in an electride, count as an atom's unless the density has a maximum there.", "The remaining notes are on the crystal's structure and ground state.", "r²SCAN can give a metal moments that are too large, or that the real one lacks, and can choose the wrong order."], "caution": "The crystal's structure or ground state is in some doubt; see the notes after the results.", "structure": {"cell": {"a": 4.932, "c": 4.632}, "sites": [["Ti", "2c", "1/3", "2/3", 0], ["Ti", "3g", 0.3162, 0, 0.5], ["Cu", "1a", 0, 0, 0]], "relaxed_in": "r²SCAN", "starting_structure": "a calculated one from the Open Quantum Materials Database"}, "values": {"mean_charges_e": {"Ti": 0.29, "Cu": -1.44}, "charges_of_unlike_sites_e": {"Ti1": 0.4, "Ti2": 0.21}, "mean_basin_volumes_Å3": {"Ti": 15.6, "Cu": 19.6}}, "ground_state": {"method": "r²SCAN", "program": "our DFT code", "energy_above_hull_meV_per_atom": 132, "magnetic_order": "ferromagnetic", "kind_of_order_is_decided_in_this_method": false}, "notes_on_the_results": {"notes": ["The remaining notes are on the crystal's structure and ground state.", "The magnetic order is undecided, since the lowest states are too close to rank with confidence."]}, "run_times": {"this_property": ["Our DFT code, r²SCAN single point with Bader charges (6 atoms, 1,584 k-points, spin-polarised): 3.4 min on 4 vCPUs (Intel Xeon)."]}}